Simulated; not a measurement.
{"formula": "Au3Zn2", "space_group": "Fdd2", "property": "plasma frequency and Fermi velocity", "method": {"name": "r²SCAN", "program": "The DFT code and BoltzTraP2 26.3.1", "known_error": "In our tests on 28 metals, its plasma frequencies missed the measured ones by 13% in the median and were mostly too high, most of all in the magnets Fe and FeSn, at 1.7 and 2.6 times the measured."}, "notes": ["BoltzTraP2 interpolated the bands from 240 irreducible k-points. The sums over the Fermi surface are at 300 K, without spin–orbit coupling. The plasma frequency is Drude's, unscreened. All electrons are taken to have one mean free path λ, which isn't calculated. Correlations that make electrons heavier are left out."], "values": {"plasma_frequency_eV": 6.31, "rms_fermi_velocity_1e5_m_per_s": 10.7, "resistivity_times_mean_free_path_1e-16_ohm_m2": 13.8, "lowest_plasma_frequency_eV": 6.01, "highest_plasma_frequency_eV": 6.62, "resistivity_times_mean_free_path_along_best_axis_1e-16_ohm_m2": 12.6, "resistivity_times_mean_free_path_along_worst_axis_1e-16_ohm_m2": 14.7}, "structure": {"cell": {"a": 9.549, "b": 13.266, "c": 5.095}, "sites": [["Au", "8a", 0, 0, 0], ["Au", "16b", 0.0491, 0.104, 0.4896], ["Zn", "16b", 0.0307, 0.201, 0.9484]], "relaxed_in": "r²SCAN", "starting_structure": "a calculated one from the Alexandria database"}, "ground_state": {"method": "r²SCAN", "program": "dft", "energy_above_hull_meV_per_atom": 5, "magnetic_order": "none"}, "notes_on_the_results": {"notes": ["The plasma frequency is 6.62 eV along b, 6.29 along a and 6.01 along c, with a root mean square of 6.31. On their own k-mesh, these sums have 0.22 states per eV and atom at the Fermi level.", "The resistivity times λ is 12.6 × 10⁻¹⁶ Ω m² along b, 14.4 along a and 14.7 along c, with a harmonic mean of 13.8."]}, "run_times": {"this_property": ["r²SCAN single point with band energies (10 atoms, 256 k-points, bands at 90 k-points): 34 s on 4 vCPUs (AMD EPYC).", "r²SCAN single point with band energies, 2 runs (10 atoms, 256 k-points): 18 s (bands at 240 k-points) and 29 s (bands at 320 k-points) on 16 vCPUs (AMD EPYC).", "BoltzTraP2, band interpolation and Boltzmann transport, 2 runs (10 atoms, 4 bands): 16 s (240 irreducible k-points) and 17 s (90 irreducible k-points) on 4 vCPUs (AMD EPYC).", "Together these used 17 vCPU-minutes."]}}